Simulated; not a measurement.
{"formula": "LaMgPt", "space_group": "P-62m", "property": "optical response and colour of a metal", "method": {"name": "r²SCAN", "program": "dft", "known_error": "In our tests on 21 metals, its reflectance near 633 nm missed the measured one by 4 percentage points in the median, but by 19 to 28 in copper, TiN and AuAl₂, and in an earlier test by 38 in VN."}, "notes": ["The spectrum is that of independent particles, without local fields or spin–orbit coupling. The free electrons' damping isn't calculated, but taken as 0.1 eV. The transitions between bands are smeared by 0.1 eV, and their lifetimes, which would smooth peaks and dips, are left out.", "A reflectance is a flat surface's at normal incidence, and the colour is that of its mirror reflection in daylight. They and ε are means over polarisations. The film is free-standing and has that mean ε, and the sunlight is AM1.5G. The sphere is far smaller than the wavelength, and a value for a range is a mean over photon energy. The dip is the lowest clear local minimum from 390 to 750 nm, and its place is only rough.", "r²SCAN misplaces the f levels of La, so the transitions from or to them are unreliable.", "The lowest plasmon is taken as the first energy at which ε₁ rises through zero with an ε₂ under 2, or under 5 if that zero is sharp. The strongest peak of energy loss can lie far higher. Over 8 eV ε₁ often grazes zero, so the plasmon can be many eV wide, and another zero could have counted. Its energy hasn't been tested against measurement."], "values": {"unscreened_plasma_energy_of_free_electrons_eV": 3.3, "least_unscreened_plasma_energy_over_polarisations_eV": 2.88, "polarisation_of_plasmon_and_onset": "along c", "lowest_plasmon_eV": 10.91, "interband_onset_eV": null, "reflectance_percent": {"450 nm": 41, "550 nm": 59, "633 nm": 62, "650 nm": 62}, "permittivity_at_633_nm": {"ε1": -7.8, "ε2": 17}, "dip_in_reflectance": {"wavelength_nm": 410, "reflectance_percent": 33}, "interband_ε2": {"0.5 eV": 82, "0.75 eV": 46, "1 eV": 37, "1.25 eV": 28, "1.5 eV": 17, "2 eV": 16, "3 eV": 7.4, "5 eV": 7.1}, "plasmonic_quality_−ε1/ε2_at_633_nm": 0.45, "colour_CIELAB": {"L*": 81, "a*": -4, "b*": 17, "C*": 18}, "sunlight_absorbed_by_an_opaque_piece_percent": 39, "daylight_through_a_10_nm_film_percent": 34, "width_of_hyperbolic_range_eV": 0.0, "absorption_of_a_small_sphere_in_water_um2_per_um3": {"400 to 700 nm": 25, "700 to 1350 nm": 5.9}, "mean_interband_ε2_from_800_to_2500_nm": 38}, "structure": {"cell": {"a": 7.653, "c": 4.175}, "sites": [["La", "3f", 0.4162, 0, 0], ["Mg", "3g", 0.7664, 0, 0.5], ["Pt", "1a", 0, 0, 0], ["Pt", "2d", "1/3", "2/3", 0.5]], "relaxed_in": "r²SCAN", "starting_structure": "a calculated one from the Open Quantum Materials Database"}, "ground_state": {"method": "r²SCAN", "program": "dft", "energy_above_hull_meV_per_atom": 0, "magnetic_order": "none"}, "notes_on_the_results": {"notes": ["The DFT code found the electrons' ground state again for the spectrum, with its own PAW datasets, at the structure that an earlier build had relaxed. The spectrum's ε₁ includes, at each photon energy, the part from the empty bands above those that are summed, and from the atoms' cores where their datasets allow that.", "The free electrons' plasma energy is 3.30 eV (2.9 across c and 4.0 along c). The plasmon is given for light polarised along c, where the crystal conducts best. That polarisation's ε₁ first rises through zero at 2.66 eV, but with an ε₂ of 8.4 that is too damped to count as a plasmon. The lowest zero that is sharp, or has little loss, is the plasmon at 10.91 eV.", "Up to 8 eV, the mean ε₂ of the transitions between bands has local peaks of 11 at 3.4 eV and 8.4 at 4.8 eV. For light polarised along c, the ε₂ of the transitions between bands is already over 1 at 0.3 eV, the lowest energy that is looked at, so no onset is given. A clear window, in which it stays under 1 just above the plasmon, is looked for only where the plasmon lies under 5 eV.", "Between 0.5 and 5 eV, a small sphere of it in water absorbs with its most prominent peak at 4.44 eV, where its cross-section for each volume is 67 μm² per μm³ and ε is −1.4 + 5.9i for the polarisation that absorbs most. The sphere's plasmon needs ε₁ near −3.5 and a small ε₂.", "From 3.46 eV to 3.74 eV, ε₁ is negative for one polarisation and positive for another, and that is the widest of several such stretches. But to count as hyperbolic it has to be larger in size than ε₂ in both, and no such range is 0.05 eV wide. Within that stretch it comes nearest at 3.65 eV, where ε is −0.53 + 9.9i across c and 0.58 + 11i along c.", "ε₁ only grazes zero at the plasmon of 10.91 eV, so a small change in ε₁ would remove that crossing. At energies just above the plasmon it stays under 0.02, and it turns negative again at 11.07 eV. Its widest positive stretch after that is from 11.92 eV to 20.83 eV."]}, "run_times": {"this_property": ["r²SCAN single point with independent-particle optics (9 atoms, 396 k-points, 113 empty bands, k·p interpolation between the k-points): 25 s on 16 vCPUs (Intel Xeon)."]}}